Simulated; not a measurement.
{"formula": "Zr3Rh2PdIn2Al", "space_group": "Amm2", "property": "orbital make-up of the electronic states", "method": {"name": "r²SCAN, with Löwdin's projections of the states", "program": "our DFT code", "known_error": "In our tests on 61 crystals, our DFT code and VASP agreed within 0.05 eV on a centre and 1 point on a share nine times in ten, but another choice of orbitals often changes a share by 10 to 60% of itself, and typically moves a centre by 0.1 eV, or by 0.3 for an early metal's d and 0.7 for a metal's p."}, "notes": ["Our DFT code projects the states on free atoms' orbitals, made orthogonal by Löwdin's method, and our own script averages over energy, so counts and shares are approximate.", "A shell's centre is the mean energy of the middle 80% of its filled states, over all its element's atoms, and its marks are the means around their 10% and 90% points. Its count includes its share of the bonds, so a formally empty shell has one too.", "Energies are from the Fermi level, and states are counted down to −12 eV, or −17 for Zr 4d, In 5s, In 5p and Al 3p. A shell may have gaps between its marks, so its centre is a mean and needn't be a level. Weight in a distant band can pull a mark far out, and the centre too.", "Densities of states are of both spins, and are converged to about 5%, except beside narrow peaks and in dips. Those at the Fermi level are averaged over about 0.1 eV, so beside a steep edge they take in its tail.", "The rest of the states lies in shells that aren't named, such as most elements' outer s, or in no orbital, as between the atoms. Most metals' empty p shells aren't projected on, so their neighbours' counts and shares take in part of that weight.", "These states are calculated without spin–orbit coupling, which would split In 5p."], "structure": {"cell": {"a": 3.416, "b": 13.106, "c": 7.436}, "sites": [["Zr", "2a", 0, 0, 0], ["Zr", "4d", 0, 0.1957, 0.378], ["Rh", "4e", 0.5, 0.1613, 0.0993], ["Pd", "2a", 0, 0, 0.566], ["In", "4e", 0.5, 0.1342, 0.7234], ["Al", "2b", 0.5, 0, 0.319]], "relaxed_in": "r²SCAN", "starting_structure": "a calculated one from the Open Quantum Materials Database"}, "values": {"filled_shells": {"Zr 4d": {"electrons_per_atom": 2.9, "centre_eV": -2.26, "lower_mark_eV": -4.9, "upper_mark_eV": -0.4}, "Rh 4d": {"electrons_per_atom": 8.3, "centre_eV": -2.79, "lower_mark_eV": -3.9, "upper_mark_eV": -1.4}, "Pd 4d": {"electrons_per_atom": 9.3, "centre_eV": -3.79, "lower_mark_eV": -5.1, "upper_mark_eV": -2.4}, "In 5s": {"electrons_per_atom": 1.1, "centre_eV": -6.14, "lower_mark_eV": -8.1, "upper_mark_eV": -2.0}, "In 5p": {"electrons_per_atom": 2.3, "centre_eV": -2.65, "lower_mark_eV": -5.8, "upper_mark_eV": -0.4}, "Al 3p": {"electrons_per_atom": 2.3, "centre_eV": -2.85, "lower_mark_eV": -5.6, "upper_mark_eV": -0.4}}, "states_at_the_fermi_level_per_eV_per_atom": 0.47, "mean_states_per_eV_per_atom_in_ranges_from_the_fermi_level": {"−1.5 to 0 eV": 0.66, "−0.3 to 0 eV": 0.67, "0 to 0.3 eV": 0.28, "0 to 1.5 eV": 0.49}, "shares_at_the_fermi_level_percent": {"Zr 4d": 41, "In 5p": 20, "Rh 4d": 18, "Al 3p": 8, "Pd 4d": 3, "In 5s": 1, "the rest": 9}, "states_at_the_fermi_level_per_eV_per_atom_of_its_element": {"Zr 4d": 0.58, "Rh 4d": 0.39, "Pd 4d": 0.15, "In 5s": 0.018, "In 5p": 0.42, "Al 3p": 0.33}}, "ground_state": {"method": "r²SCAN", "program": "our DFT code", "energy_above_hull_meV_per_atom": 3, "magnetic_order": "none"}, "notes_on_the_results": {"notes": ["Within 1.5 eV of the Fermi level the density of states, per eV and atom and averaged over about 0.1 eV, is highest (0.88) at +1.10 eV. Within 1.5 eV of the Fermi level it is lowest (0.24) at +0.30 eV."]}, "run_times": {"this_property": ["Our DFT code, r²SCAN single point with density of states (9 atoms, 360 k-points, 1,900-point k-mesh for the density of states): 42 s on 16 vCPUs (AMD EPYC)."]}}